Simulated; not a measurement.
{"formula": "Sb5O7I", "space_group": "P2_1/c", "property": "relaxed structure and ground state", "method": {"name": "PBE", "program": "dft", "in_general": "The crystal is relaxed with density functional theory in a plane-wave PAW code, using PBE, a GGA functional, with spin. DFT starts from a learned potential's guess (PET-MAD or PET-OMat) where that lies near the starting structure, and from the starting structure too where the guess goes far. A few collinear magnetic orders are tried wherever a moment survives, and the relaxation keeps the starting symmetry unless such an order lowers it. All this is at 0 K, for perfectly ordered crystals, without zero-point energy, spin–orbit coupling, a Hubbard U or long-range dispersion forces.", "caveats": ["Spin–orbit coupling, which is left out, may narrow this gap. In our tests on 207 iodides, pooled over methods from PBE and r²SCAN to hybrids and G₀W₀, it took 0.2 eV off the gap in the median, and up to 0.5."]}, "structure": {"cell": {"a": 7.094, "b": 13.299, "c": 13.89, "beta": 122.32}, "sites": [["Sb", "4e", 0.0646, 0.2343, 0.1024], ["Sb", "4e", 0.3426, 0.2432, 0.4419], ["Sb", "4e", 0.3162, 0.5621, 0.069], ["Sb", "4e", 0.3236, 0.5562, 0.5686], ["Sb", "4e", 0.3378, 0.7388, 0.2477], ["O", "4e", 0.0104, 0.61, 0.4898], ["O", "4e", 0.1007, 0.6788, 0.0374], ["O", "4e", 0.3475, 0.2525, 0.5921], ["O", "4e", 0.3946, 0.666, 0.4906], ["O", "4e", 0.4351, 0.6361, 0.7095], ["O", "4e", 0.4668, 0.6226, -0.0049], ["O", "4e", 0.4836, 0.1451, 0.2874], ["I", "4e", 0.0591, 0.0072, 0.7291]], "relaxed_in": "PBE", "starting_structure": "a measured one from the Crystallography Open Database", "before_relaxation": {"space_group": "P2_1/c", "cell": {"a": 6.772, "b": 12.726, "c": 13.392, "beta": 120.1}, "sites": [["Sb", "4e", 0.0404, 0.2379, 0.0939], ["Sb", "4e", 0.3243, 0.2419, 0.4316], ["Sb", "4e", 0.3278, 0.5523, 0.0819], ["Sb", "4e", 0.3326, 0.5504, 0.5758], ["Sb", "4e", 0.3494, 0.7447, 0.2619], ["O", "4e", 0.0258, 0.6164, 0.5074], ["O", "4e", 0.0916, 0.6661, 0.0389], ["O", "4e", 0.3351, 0.2486, 0.5853], ["O", "4e", 0.4076, 0.6659, 0.4989], ["O", "4e", 0.4617, 0.6346, 0.7175], ["O", "4e", 0.4736, 0.62, 0.0048], ["O", "4e", 0.4847, 0.141, 0.2787], ["I", "4e", 0.0305, 0.0048, 0.746]]}}, "values": {"volume_Å3_per_atom": 21.3, "density_g_per_cm3": 5.08, "formation_energy_eV_per_atom": -1.188, "band_gap_eV": 2.63, "least_direct_gap_eV": 2.69, "magnetic_order": "none"}, "measured": ["Measured at an unlisted temperature: a = 6.772 Å, b = 12.726 Å, c = 13.392 Å and β = 120.10° (Krämer, Acta Crystallographica B 31, 234, 1975; COD 2106366). The relaxed volume is 10.9% larger. In the measured cell, the relaxed fractional coordinates put the farthest atom 0.37 Å from its measured place."], "notes_on_the_results": {"notes": ["Relaxed Sb₅O₇I: space group P2_1/c, 52 atoms in the primitive cell, 21.30 Å³ per atom, 5.08 g/cm³", "Neighbours: Sb1 has 3 O (1 at 1.98, 1 at 2.01 and 1 at 2.09 Å), 4 Sb at 3.44 to 3.69 Å and 1 I at 3.87 Å [4 more O at 2.93 to 3.77 Å]. Sb2 has 3 O (1 at 1.98, 1 at 1.99 and 1 at 2.07 Å), 6 Sb at 3.47 to 4.08 Å and 2 I at 4.18 and 4.20 Å [5 more O at 3.10 to 3.90 Å]. Sb3 has 3 O (1 at 2.00 and 2 at 2.05 Å), 3 Sb (1 at 3.36, 1 at 3.47 and 1 at 3.66 Å) and 2 I at 3.60 and 3.67 Å [2 more O at 3.27 to 3.71 Å]. Sb4 has 3 O (1 at 1.98, 1 at 2.01 and 1 at 2.04 Å), 3 Sb (1 at 3.44, 1 at 3.62 and 1 at 3.66 Å) and 2 I at 3.79 and 4.12 Å [5 more O at 3.02 to 4.05 Å]. Sb5 has 4 O (3 at 1.98 to 2.15 and 1 at 2.60 Å), 4 Sb at 3.36 to 3.66 Å and 1 I at 3.76 Å [3 more O at 3.32 to 3.66 Å]. O1, O4, O5, O6 and O7 have 2 Sb at 1.98 to 2.05 Å (112 to 135° apart). O2 has 3 Sb (1 at 2.01, 1 at 2.05 and 1 at 2.60 Å, the nearest two 129° apart). O3 has 3 Sb (1 at 2.07, 1 at 2.09 and 1 at 2.15 Å). I has 8 Sb at 3.60 to 4.20 Å.", "The strongest bonds, judged by their lengths, began as layers and now form a three-dimensional network. A bond that joins them, Sb–I, has shortened from 3.85 to 3.60 Å.", "Formation energy: −1.188 eV per atom, from rhombohedral Sb (space group R-3m), O₂ molecules and solid I₂ (space group Cmce).", "Magnetism: no moments survive from a start with parallel spins.", "Band gap (PBE): 2.63 eV, indirect, from a point near k = (0.08, 0, 0.34) to the zone-boundary point k = (0.5, 0, −1). The least direct gap is 2.69 eV, at Γ. Spin–orbit coupling, which is left out, may narrow this gap. In our tests on 207 iodides, pooled over methods from PBE and r²SCAN to hybrids and G₀W₀, it took 0.2 eV off the gap in the median, and up to 0.5. Here k is in the reciprocal axes of the conventional cell."]}, "run_times": {"this_calculation": ["The learned potential PET-MAD, first guess at the structure, which DFT may not use (52 atoms): 21 s on 4 vCPUs (AMD EPYC).", "PBE single point (52 atoms, 12 k-points, spin-polarised): 15 s on 16 vCPUs (AMD EPYC).", "PBE relaxation, 2 runs (52 atoms): 34 s (54 k-points, 2 steps) and 75 s (12 k-points, 13 steps) on 16 vCPUs (AMD EPYC).", "PBE single point with band energies, 3 runs (52 atoms, 8 k-points): from 22 s (bands at 20 k-points) to 68 s (bands at 36 k-points) on 16 vCPUs, summing to 2.4 min.", "Together these used 72 vCPU-minutes."]}}